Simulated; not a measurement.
{"formula": "Mo2C", "space_group": "Pbcn", "property": "relaxed structure and ground state", "method": {"name": "revPBE", "program": "dft", "in_general": "The crystal is relaxed with density functional theory in a plane-wave PAW code, using revPBE, a GGA functional, with spin. DFT starts from a learned potential's guess (PET-MAD or PET-OMat) where that lies near the starting structure, and from the starting structure too where the guess goes far. A few collinear magnetic orders are tried wherever a moment survives, and the relaxation keeps the starting symmetry unless such an order lowers it. All this is at 0 K, for perfectly ordered crystals, without zero-point energy, spin–orbit coupling, a Hubbard U or long-range dispersion forces."}, "values": {"volume_Å3_per_atom": 12.63, "density_g_per_cm3": 8.94, "formation_energy_eV_per_atom": -0.122, "band_gap_eV": 0.0, "magnetic_order": "none"}, "structure": {"cell": {"a": 4.757, "b": 6.08, "c": 5.239}, "sites": [["Mo", "8d", 0.2467, 0.1226, 0.0799], ["C", "4c", 0, 0.3769, 0.25]], "relaxed_in": "revPBE", "starting_structure": "a calculated one from the Materials Project", "before_relaxation": {"space_group": "Pbcn", "cell": {"a": 4.729, "b": 6.053, "c": 5.21}, "sites": [["Mo", "8d", 0.2455, 0.122, 0.0795], ["C", "4c", 0, 0.3775, 0.25]]}}, "notes_on_the_results": {"notes": ["Relaxed Mo₂C: space group Pbcn, 12 atoms in the primitive cell, 12.63 Å³ per atom, 8.94 g/cm³", "Neighbours: Mo has 3 C (1 at 2.11, 1 at 2.12 and 1 at 2.14 Å) and 12 Mo at 2.90 to 3.04 Å. C has 6 Mo (2 at 2.11, 2 at 2.12 and 2 at 2.14 Å) [CMo₆ octahedron].", "Formation energy: −0.122 eV per atom, from bcc Mo (space group Im-3m) and graphite (space group P6_3/mmc).", "Magnetism: no moments. No lower state came from starting with parallel spins.", "Band gap (revPBE): none, so it is a metal. The density of states at the Fermi level, averaged over about 0.1 eV, is 0.57 per eV per atom."]}, "run_times": {"this_calculation": ["revPBE single point, 5 runs (12 atoms): from 6 s (200 k-points, light settings) to 14 s (588 k-points) on 4 vCPUs (AMD EPYC), summing to 46 s.", "revPBE relaxation, 2 runs (12 atoms): 6 s (252 k-points, 6 steps) and 10 s (588 k-points, 4 steps) on 16 vCPUs.", "revPBE single point with band energies (12 atoms, 300 k-points, bands at 270 k-points): 10 s on 16 vCPUs (Intel Xeon).", "Together these used 10 vCPU-minutes."]}}